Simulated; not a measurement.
{"formula": "NbFe5Al4", "space_group": "P4/mmm", "property": "plasma frequency and Fermi velocity", "method": {"name": "r²SCAN", "program": "The DFT code and BoltzTraP2 26.3.1", "known_error": "In our tests on 28 metals, its plasma frequencies missed the measured ones by 13% in the median and were mostly too high, most of all in the magnets Fe and FeSn, at 1.7 and 2.6 times the measured."}, "notes": ["BoltzTraP2 interpolated the bands from 2475 irreducible k-points. The sums over the Fermi surface are at 300 K, without spin–orbit coupling, averaged over magnetic domains. The plasma frequency is Drude's, unscreened. All electrons are taken to have one mean free path λ, which isn't calculated. Correlations that make electrons heavier are left out.", "These are the figures of the magnetic order that is given, and can change much with that order.", "The remaining notes are on the crystal's structure and ground state.", "r²SCAN puts the magnetic metals Cr, Fe and Co too low in energy beside many of their compounds, so one that has been made can seem unstable, most of all where that element is among its competing phases.", "r²SCAN can give a metal moments that are too large, or that the real one lacks, and can choose the wrong order."], "caution": "The crystal's structure or ground state is in some doubt; see the notes after the results.", "structure": {"cell": {"a": 3.04, "c": 13.925}, "sites": [["Nb", "1a", 0, 0, 0], ["Fe", "1d", 0.5, 0.5, 0.5], ["Fe", "2h", 0.5, 0.5, 0.1079], ["Fe", "2h", 0.5, 0.5, 0.3111], ["Al", "2g", 0, 0, 0.2074], ["Al", "2g", 0, 0, 0.4035]], "relaxed_in": "r²SCAN", "starting_structure": "a calculated one from the Alexandria database"}, "values": {"plasma_frequency_eV": 2.13, "rms_fermi_velocity_1e5_m_per_s": 2.51, "resistivity_times_mean_free_path_1e-16_ohm_m2": 29.7, "lowest_plasma_frequency_eV": 1.67, "highest_plasma_frequency_eV": 2.33, "resistivity_times_mean_free_path_along_best_axis_1e-16_ohm_m2": 25.9, "resistivity_times_mean_free_path_along_worst_axis_1e-16_ohm_m2": 42.0}, "ground_state": {"method": "r²SCAN", "program": "dft", "energy_above_hull_meV_per_atom": 131, "magnetic_order": "antiferromagnetic"}, "notes_on_the_results": {"notes": ["The plasma frequency is 2.33 eV in the ab plane and 1.67 along c, with a root mean square of 2.13. On their own k-mesh, these sums have 0.36 states per eV and atom at the Fermi level.", "The resistivity times λ is 25.9 × 10⁻¹⁶ Ω m² in the ab plane and 42.0 along c, with a harmonic mean of 29.7.", "The remaining notes are on the crystal's structure and ground state.", "In its magnetic order, a distortion strains the crystal by up to 1.9%, which is averaged out in the structure that is given."]}, "run_times": {"this_property": ["r²SCAN single point with band energies, 17 runs (20 atoms, 384 k-points, spin-polarised): from 45 s (bands at 70 k-points) to 2.0 min (bands at 320 k-points) on 16 vCPUs (AMD EPYC), summing to 22 min.", "BoltzTraP2, band interpolation and Boltzmann transport, 5 runs (20 atoms, 24 bands): from 4 s (70 irreducible k-points) to 42 s (2,475 irreducible k-points) on 4 vCPUs (Intel Xeon), summing to 64 s.", "Together these used 5.9 vCPU-hours."]}}